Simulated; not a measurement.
{"formula": "Ba2WN3", "space_group": "P-1", "property": "relaxed structure and formation energy", "method": {"name": "r²SCAN", "program": "dft", "known_error": "On compounds other than oxides and halides in our tests, it missed measured formation enthalpies by 0.06 eV per atom and volumes by 1.6% on average. Its competing phases and elements may have used any of our builds. Put on one zero, their energies agreed within 0.13 meV per atom in nine of ten, but about one magnetic run in fifty ended in another state."}, "notes": ["A learned potential took the relaxation's first steps, and DFT finished it. No distortion of lower symmetry was looked for, except any that an order of spins or orbitals brings, so the crystal may be unstable against one.", "The values with spin–orbit coupling rest on a further run, with no atom moved. All the others leave it out.", "The hull is built from a list of measured and predicted phases of these elements, in the same method. Most of those were relaxed by a learned potential and then loosely by DFT, which in a few left the potential's cell as it was.", "In our tests the cohesive energies of 22 transition metals missed by 0.4 eV per atom on average, and a compound carries its elements' errors in proportion.", "A label such as Ba1 counts that element's sites, in the structure's order.", "The formation energy is relative to bcc Ba, bcc W and N₂ molecules.", "Our list of phases has no other structure of this formula, so none was compared."], "values": {"formation_energy_eV_per_atom": -1.065, "energy_above_hull_meV_per_atom": 1, "cohesive_energy_eV_per_atom": 5.47, "band_gap_eV": 0.78, "gap_is_direct": false, "least_direct_gap_eV": 0.82, "density_g_per_cm3": 7.02, "volume_Å3_per_atom": 19.73, "magnetic_order": "none", "formation_energy_with_spin_orbit_eV_per_atom": -1.056, "band_gap_with_spin_orbit_eV": 0.79, "least_direct_gap_with_spin_orbit_eV": 0.82, "dimensions_of_bonding": 3, "is_polar": false, "nearest_neighbours_Å": {"W–N": 1.83, "Ba–N": 2.76}, "neighbours": {"Ba1": "7 N (6 at 2.77 to 2.96 and 1 at 3.42 Å) and 3 W (1 at 3.44, 1 at 3.50 and 1 at 3.51 Å) [1 more N at 4.01 Å]", "Ba2": "7 N at 2.76 to 3.52 Å [2 more N at 4.04 to 4.08 Å]", "W": "4 N at 1.83 to 2.02 Å and 1 W at 2.77 Å [WN₄ tetrahedron, uneven bonds, angles 93 to 118°]", "N1": "1 W at 1.86 Å and 5 Ba at 2.76 to 3.52 Å", "N2": "2 W at 2.01 and 2.02 Å (87° apart) and 4 Ba at 2.87 to 3.20 Å", "N3": "1 W at 1.83 Å and 5 Ba (4 at 2.78 to 2.96 and 1 at 3.42 Å)"}, "shortest_distances_of_other_pairs_Å": {"Ba–Ba": 3.54}, "lowest_mixture_of_other_formulas": [{"formula": "Ba3WN4", "space_group": "Pbca", "share_of_atoms": 0.889, "formation_energy_eV_per_atom": -1.139, "structure_is_from": "the Materials Project"}, {"formula": "WN", "space_group": "Pm-3m", "share_of_atoms": 0.111, "formation_energy_eV_per_atom": -0.481, "structure_is_from": "OQMD"}], "energy_above_that_mixture_meV_per_atom": 1}, "structure": {"cell": {"a": 6.198, "b": 6.434, "c": 7.248, "alpha": 72.55, "beta": 68, "gamma": 63.55}, "sites": [["Ba", "2i", 0.0787, 0.192, 0.1799], ["Ba", "2i", 0.3423, 0.57, 0.292], ["W", "2i", 0.3552, 0.0601, 0.6888], ["N", "2i", 0.1132, 0.3509, 0.75], ["N", "2i", 0.3178, 0.915, 0.496], ["N", "2i", 0.4099, 0.8373, 0.9103]], "relaxed_in": "r²SCAN", "before_relaxation": {"source": "a guess, made by putting other elements into a known structure and scaling its cell", "space_group": "P-1", "cell": {"a": 6.163, "b": 6.418, "c": 7.178, "alpha": 72.72, "beta": 68.02, "gamma": 64.44}, "sites": [["Ba", "2i", 0.084, 0.1842, 0.1708], ["Ba", "2i", 0.3431, 0.5544, 0.3049], ["W", "2i", 0.3599, 0.0582, 0.6837], ["N", "2i", 0.129, 0.3568, 0.7391], ["N", "2i", 0.309, 0.9133, 0.4924], ["N", "2i", 0.3997, 0.8369, 0.9122]]}}, "notes_on_the_results": {"notes": ["Through its 7 N, Ba1 shares a face with 1 Ba, edges with 9 Ba and 3 W, and corners with 5 Ba and 3 W. Through its 7 N, Ba2 shares faces with 2 Ba, edges with 7 Ba and 3 W, and corners with 5 Ba and 3 W. Through its 4 N, W shares edges with 6 Ba and 1 W, and corners with 6 Ba.", "No moments survive from a start with parallel spins.", "The band gap is indirect, from a point near k = (0.11, 0.15, −0.13) to a point near k = (0.02, −0.33, 0.19). At their nearest, the two edges' k-points lie 0.29 Å⁻¹ apart. The least direct gap lies at a point near k = (0.01, −0.32, 0.17). Here k is in the reciprocal axes of the conventional cell.", "At its size, the gap in r²SCAN is typically 20 to 40% too narrow, by our tests, and can be under half the real one."]}, "run_times": {"relaxation_and_ground_state": ["The learned potential PET-MAD, first guess at the structure, which DFT may not use (12 atoms): 16 s on 4 vCPUs (AMD EPYC).", "r²SCAN single point, 2 runs (12 atoms, 48 k-points): 14 s and 24 s (spin-polarised) on 4 vCPUs (AMD EPYC).", "r²SCAN single point, 2 runs (12 atoms): 12 s (180 k-points) and 13 s (6×6×6 k-mesh) on 16 vCPUs (AMD EPYC).", "r²SCAN relaxation (12 atoms, 80 k-points, 7 steps): 17 s on 16 vCPUs (AMD EPYC).", "r²SCAN single point with band energies, 3 runs (12 atoms, 100 k-points): from 7 s (bands at 15 k-points) to 19 s (bands at 303 k-points) on 16 vCPUs (AMD EPYC), summing to 38 s.", "r²SCAN+SOC single point with band energies (12 atoms, 48 k-points, bands at 16 k-points): 16 s on 16 vCPUs (AMD EPYC).", "Together these used 29 vCPU-minutes."]}}